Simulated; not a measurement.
{"formula": "FrEuCl3", "space_group": "P4/mbm", "property": "magnetic ordering temperature, exchange couplings and magnons", "method": {"name": "r²SCAN+U (U = 5.4 eV on Eu) linear response, with a classical Monte Carlo", "program": "Our DFT code and UppASD 6.0.2", "known_error": "It gave 0.5 to 2.9 times the measured one, and came within a quarter for none."}, "notes": ["These values belong to the calculated collinear order, which may well not be the real one, and another order would have others.", "The spins are turned slightly, with all the electrons free to relax, and the energy is mapped on E = −Σ J e·e over pairs of unit vectors, so a positive J favours parallel spins.", "The model leaves out anisotropy, which can hold a collinear order against a small gain.", "The Curie–Weiss temperature is much rougher than an ordering temperature, and can have the wrong sign where couplings compete.", "A coupling's neighbours are the number of such pairs that an atom of its first site has, on average.", "With the same couplings, quantum spins S would have mean-field and Curie–Weiss temperatures (S + 1)/S times as large as these classical ones.", "The model leaves out the spins' dipolar energy, which matters where they order at a few kelvin.", "With a U the couplings and magnons may still be too strong. Classical spins order too low, which can hide that in the temperature.", "The values leave out spin–orbit coupling.", "The remaining notes are on the crystal's structure and ground state.", "Nearly all the compounds of Fr from which the hull is built are copies of like elements' compounds, so a missing competing phase is likelier than usual.", "r²SCAN can make the volume of a compound of divalent Eu 5% too small.", "r²SCAN puts europium's filled 4f states too high, so the real gap may be much wider than r²SCAN's.", "With spin–orbit coupling a gap in r²SCAN+rVV10 is usually too narrow, so it needn't be nearer the real one than the gap without.", "r²SCAN+rVV10 can choose the wrong magnetic order, or give one to a crystal that really has none."], "caution": "Some of these results are doubtful; see the notes after them.", "structure": {"cell": {"a": 7.832, "c": 5.655}, "sites": [["Fr", "2c", 0, 0.5, 0.5], ["Eu", "2a", 0, 0, 0], ["Cl", "2b", 0, 0, 0.5], ["Cl", "4g", 0.2066, 0.7066, 0]], "relaxed_in": "r²SCAN+rVV10", "starting_structure": "a guess, made by putting other elements into another crystal's structure, with its cell estimated from like compounds, by learned potentials and a fit to DFT's volumes"}, "values": {"curie_temperature_K": null, "mean_field_temperature_K": null, "curie_weiss_temperature_K": -3.4, "model_keeps_the_order": false, "magnon_bandwidth_meV": null, "mean_spins_with_what_they_induce_μB": {"Eu": 7.0}, "chief_couplings": [{"pair": "Eu–Eu", "distance_Å": 5.54, "neighbours": 4, "J_meV": -0.12}, {"pair": "Eu–Eu", "distance_Å": 5.65, "neighbours": 2, "J_meV": -0.21}]}, "ground_state": {"method": "r²SCAN+rVV10", "program": "our DFT code", "energy_above_hull_meV_per_atom": 0, "magnetic_order": "ferromagnetic"}, "repeats": [{"of": "the spins' linear response", "report": ["Where the record gives no value, any figure that this repeat has for it isn't a value either.", "Exchange couplings from the energies of collinear orders, by VASP with r²SCAN+U, with the relaxed crystal held. 13 runs were made, in cells of up to 20 atoms. The k-meshes have 16 to 36 points.", "They are fitted to E = −Σ J e·e over pairs of unit vectors, so a positive J favours parallel spins. There are 4 couplings, out to 7.9 Å, which take in those of longer bonds. Of those, 2 are too small to tell from none, and taken as none. The fit misses the energies by 0.02 meV per spin, over a range of 0.99. The spins are Eu 7.0 μB, by the orders' net moments. One of the orders lies 0.96 meV per spin below the ground state's own.", "The chief couplings in meV, each with the first atom's number of such neighbours: Eu–Eu −0.14 (4 at 5.54 Å), −0.21 (2 at 5.65 Å).", "All of one atom's couplings add up to: Eu −0.96 meV.", "Cooled in UppASD, the model ends in another collinear order, 0.96 meV per spin below this order. That gain is 200.0% of the cooled state's energy. In that state the Eu–Eu pairs at 5.54 Å that are parallel in this order have a mean cosine of −1.00, and the Eu–Eu pairs at 5.65 Å that are parallel in this order have a mean cosine of −1.00.", "In a classical Monte Carlo (UppASD) the cooled state orders at 2.6 K, against 3.7 K in mean field. Since that state isn't the ground state's order, neither figure counts as a value. The Curie–Weiss temperature is −3.7 K for these classical spins, and would be (S + 1)/S times that for quantum spins S with the same magnons."], "run_times": {"this_calculation": ["UppASD, classical Heisenberg Monte Carlo temperature scan with the model's ground state (2 spins and 6 couplings per cell, supercells of some thousands of spins): 34 s on 16 vCPUs (AMD EPYC)."]}}], "notes_on_the_results": {"notes": ["Europium's couplings are weak, so they can be sensitive to the PAW data, to the U, and to the orbitals on which that acts, which here are orthogonalised pseudo-atomic ones.", "In this calculation it is an insulator.", "All of one atom's couplings add up to: Eu −0.88 meV. The model fades them out between 7 and 14 Å, and each sum is of the faded ones, though the chief couplings are given whole.", "Cooled in UppASD, the model ends in another collinear order, 0.89 meV per spin below this order. In that state the Eu–Eu pairs at 5.54 Å that are parallel in this order have a mean cosine of −1.00, and the Eu–Eu pairs at 5.65 Å that are parallel in this order have a mean cosine of −1.00.", "In a classical Monte Carlo (UppASD) the cooled state orders at 2.5 K, against 3.5 K in mean field. Since that state isn't the collinear order that was calculated, neither of its temperatures is given as a value. Couplings from small turns may not hold so far from the calculated order, so they suggest only that turning some spins would lower it.", "The response is on a k-mesh of 54 points, with a smearing of 0.05 eV."]}, "run_times": {"this_property": ["Our DFT code, r²SCAN+U single point (10 atoms, 48 k-points, spin-polarised, light settings): 36 s on 4 vCPUs (Intel Xeon).", "Our DFT code, r²SCAN+U single point with exchange couplings (10 atoms, 54 k-points, spin-polarised): 7.5 min on 4 vCPUs (Intel Xeon).", "UppASD, classical Heisenberg Monte Carlo temperature scan with the model's ground state (2 spins and 80 couplings per cell, supercells of some thousands of spins): 1.7 min on 2 vCPUs (AMD EPYC).", "Together these used 36 vCPU-minutes."]}}